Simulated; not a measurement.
{"material": "amorphous As₄₃Te₅₇", "family": "selector and phase-change alloys", "design": {"base": "Te", "second": "As", "second_percent": 43, "third": null, "third_percent": 0, "fourth": null, "fourth_percent": 0}, "nominal_atomic_percent": {"As": 43.0, "Te": 57.0}, "method": "One cell of this glass, which learned potentials quenched from the melt and DFT then relaxed. One cell's values scatter about the glass's. The melts were cooled under a load, which was chosen to bring six trial glasses near their measured densities. So fast a quench leaves more disorder than a real glass has, and the composition may really crystallise or unmix. VASP then calculated the cells in r²SCAN+rVV10 at one k-point, without spin. A cell counts as relaxed if no force is over 0.15 eV/Å. A learned potential proposes how the ions follow a strain or a field, and directions in which it slides are pinned. That can leave one cell's modulus a fifth too high. The moduli are Voigt's averages, an upper bound. Neighbours are counted within 0.4 Å of the sum of their covalent radii but not across four-membered rings, and their means are over the atoms. The mean bond length averages each kind of bond's median. The formation energy is from the elements' crystals and molecules, whose runs had their own cutoff and k-meshes, with no correction. The electrons' responses are plain r²SCAN's. The spectrum is of independent electrons on a finer mesh, with the empty bands raised by HSE06's shift. Tauc's line is fitted where α is 100,000 to 400,000 per cm. The index is at 1550 nm, from that spectrum alone. The index leaves out the defects' absorption, below the Tauc gap or under 0.25 eV in r²SCAN. A nearly gapless cell's index can be a fifth from the others'.", "check_against_measurements": {"summary": "Against measurements on chalcogenide films and glasses, this method's mean error, and its root-mean-square error in a change, were: density 3% low and 4% (32 cases, and 1 with no value); Young's modulus 14% low and 20% (32 cases); index 7% high and 11% (18 cases); dielectric constant κ 4% high and 24% (8 cases, and 2 with no value); Tauc gap 22% low and 29% (27 cases). Over amorphous materials of all sorts, they were 1% high and 2% for 50 bond lengths, and 1% high and 13% for 53 coordination numbers. Between like materials the Tauc gap did no better than predicting no change. There were too few cases to judge dielectric constant κ. No formation energy or thermal conductivity was compared.", "properties": {"density": {"bar": "met", "least_change_taken_as_resolved": "10%"}, "Young's modulus": {"bar": "missed, with an error in a change of 20%, against a bar of 13% and 44% for predicting no change", "least_change_taken_as_resolved": "22%"}, "refractive index": {"bar": "missed, with an error in a change of 11%, against a bar of 3.5% and 22% for predicting no change", "least_change_taken_as_resolved": "13%"}, "mean bond length": {"bar": "missed, with an error in a change of 2.7% among films, against a bar of 2% and 22% for predicting no change", "least_change_taken_as_resolved": "4%"}, "mean coordination number": {"bar": "missed, with an error in a change of 13% (15% among films), against a bar of 10% and 69% for predicting no change", "least_change_taken_as_resolved": "17%"}}, "failed": {"Tauc gap, between like materials": "an error in a change of 29%, against a bar of 9% and 24% for predicting no change"}}, "atoms_in_the_cell": {"As": 44, "Te": 58}, "density_g_per_cm3": 5.495, "youngs_modulus_gpa": 22.512, "mean_coordination": 2.471, "mean_bond_length_angstrom": 2.656, "formation_energy_ev_per_atom": 0.112, "bulk_modulus_gpa": 18.626, "shear_modulus_gpa": 8.668, "failures": [], "structure_from_the_learned_potential": {"cubic_cell_side_angstrom": 14.631, "positions_angstrom": {"As": [[9.42, 11.128, 11.035], [7.136, 1.34, 9.142], [9.55, 4.256, 14.569], [4.713, 3.422, 11.503], [4.481, 5.188, 2.668], [10.726, 2.088, 14.585], [7.094, 7.065, 14.366], [12.689, 13.531, 9.09], [12.382, 4.819, 4.857], [7.565, 7.104, 9.801], [10.359, 2.996, 6.572], [0.698, 12.077, 14.409], [10.768, 6.497, 5.641], [5.438, 14.606, 3.552], [1.507, 14.466, 4.242], [9.314, 10.485, 14.533], [1.694, 3.572, 5.59], [3.626, 2.186, 4.861], [11.623, 2.131, 11.032], [13.821, 11.582, 12.456], [6.551, 0.966, 6.812], [3.237, 9.435, 6.915], [11.187, 4.692, 2.672], [1.862, 7.01, 12.456], [12.319, 2.645, 1.822], [7.663, 10.917, 9.254], [0.774, 12.313, 6.996], [5.584, 8.394, 1.137], [1.534, 1.497, 9.898], [9.142, 5.088, 6.992], [6.613, 13.11, 6.642], [8.803, 12.512, 7.686], [11.939, 7.206, 7.754], [4.355, 7.562, 3.562], [12.219, 10.725, 6.31], [13.173, 13.005, 6.114], [0.46, 12.991, 9.382], [0.118, 10.684, 10.268], [7.158, 9.433, 2.723], [13.942, 13.365, 3.72], [6.749, 7.663, 4.414], [14.022, 4.601, 9.831], [5.732, 8.478, 10.701], [7.998, 9.788, 12.584]], "Te": [[13.487, 3.125, 12.717], [6.708, 2.24, 12.799], [9.458, 7.891, 11.474], [12.844, 9.339, 13.395], [2.08, 9.112, 14.232], [4.889, 5.603, 7.378], [10.644, 5.341, 9.152], [3.872, 13.019, 2.101], [7.489, 13.107, 4.151], [2.624, 12.913, 12.842], [6.281, 12.881, 10.462], [13.216, 2.21, 8.928], [14.328, 6.052, 7.611], [4.393, 14.531, 14.385], [9.684, 1.225, 8.4], [0.827, 1.177, 12.414], [10.902, 12.21, 2.775], [3.936, 10.775, 4.732], [11.498, 5.622, 13.501], [6.376, 1.543, 1.655], [6.958, 5.276, 1.7], [3.962, 1.126, 7.227], [12.122, 14.208, 11.627], [1.361, 5.071, 14.12], [9.374, 8.471, 1.685], [1.571, 7.947, 1.999], [3.798, 3.811, 14.108], [8.609, 8.432, 7.793], [0.345, 1.366, 6.074], [8.579, 4.156, 12.12], [3.749, 7.343, 9.339], [2.897, 6.842, 5.661], [13.987, 14.364, 0.604], [4.078, 0.959, 10.801], [8.877, 0.368, 0.818], [3.806, 11.656, 8.682], [1.963, 4.095, 9.727], [12.374, 9.887, 2.944], [0.837, 3.924, 3.131], [1.8, 1.461, 2.132], [11.791, 10.989, 8.942], [4.918, 10.381, 14.23], [11.562, 12.976, 0.186], [0.553, 9.674, 7.207], [12.852, 6.351, 1.443], [11.512, 1.062, 3.72], [6.251, 9.507, 6.233], [8.843, 13.679, 11.45], [9.133, 2.367, 4.336], [0.365, 10.984, 3.256], [6.85, 3.934, 9.168], [5.195, 6.55, 12.541], [13.976, 6.806, 4.159], [13.99, 7.528, 11.625], [2.704, 10.216, 10.737], [9.618, 10.927, 5.714], [5.608, 3.938, 4.713], [7.217, 11.991, 0.324]]}}, "structure_relaxed_by_dft": {"cubic_cell_side_angstrom": 14.786, "positions_angstrom": {"As": [[9.429, 11.26, 11.167], [7.396, 1.412, 9.153], [9.726, 4.256, 14.73], [4.761, 3.557, 11.798], [4.538, 5.304, 2.645], [10.908, 2.087, 14.734], [7.169, 7.172, 14.612], [12.865, 13.701, 9.323], [12.678, 4.895, 4.814], [7.658, 7.116, 9.925], [10.56, 3.042, 6.521], [0.768, 12.208, 14.499], [10.922, 6.475, 5.583], [5.428, 14.65, 3.651], [1.468, 14.568, 4.335], [9.435, 10.449, 14.672], [1.719, 3.566, 5.586], [3.684, 2.192, 4.944], [11.533, 2.117, 10.945], [13.998, 11.777, 12.578], [6.639, 1.014, 6.858], [3.164, 9.66, 7.013], [11.532, 4.697, 2.584], [1.903, 7.216, 12.549], [12.612, 2.583, 1.744], [7.63, 11.004, 9.411], [0.713, 12.471, 7.17], [5.573, 8.521, 1.166], [1.61, 1.527, 10.194], [9.247, 5.081, 6.934], [6.643, 13.266, 6.777], [8.821, 12.645, 7.859], [12.058, 7.175, 7.7], [4.334, 7.62, 3.68], [12.281, 10.96, 6.456], [13.285, 13.197, 6.254], [0.485, 13.161, 9.6], [0.274, 10.848, 10.471], [7.174, 9.551, 2.796], [14.04, 13.428, 3.863], [6.748, 7.781, 4.513], [14.166, 4.575, 9.878], [5.842, 8.484, 10.951], [8.087, 9.74, 12.709]], "Te": [[13.274, 3.148, 12.807], [6.768, 2.266, 12.97], [9.606, 7.949, 11.508], [13.049, 9.505, 13.536], [2.125, 9.211, 14.349], [5.101, 5.772, 7.433], [10.635, 5.408, 9.148], [3.847, 13.096, 2.13], [7.551, 13.253, 4.28], [2.474, 13.45, 12.868], [6.237, 12.95, 10.594], [13.373, 2.186, 9.048], [14.399, 5.926, 7.578], [4.487, 14.606, 14.572], [9.876, 1.175, 8.278], [0.669, 1.173, 12.657], [10.942, 12.296, 2.758], [3.893, 10.832, 4.776], [11.681, 5.701, 13.687], [6.395, 1.445, 1.763], [7.014, 5.286, 1.671], [4.12, 1.433, 7.421], [12.0, 14.353, 11.731], [1.295, 5.128, 13.963], [9.395, 8.547, 1.802], [1.633, 7.899, 1.889], [3.683, 3.791, 14.278], [8.567, 8.441, 7.819], [0.28, 1.398, 6.04], [8.745, 4.05, 12.273], [3.915, 7.416, 9.463], [3.011, 6.821, 5.817], [14.124, 14.328, 0.652], [4.173, 1.121, 10.922], [8.885, 0.495, 0.765], [3.805, 11.848, 8.582], [1.979, 4.119, 9.919], [12.425, 9.971, 3.131], [0.923, 3.83, 3.067], [1.878, 1.39, 2.15], [11.871, 11.264, 9.116], [5.162, 10.543, 14.372], [11.767, 12.897, 0.166], [0.524, 9.836, 7.306], [13.113, 6.461, 1.437], [11.675, 1.062, 3.639], [6.316, 9.599, 6.353], [8.829, 13.829, 11.471], [9.348, 2.397, 4.296], [0.263, 11.089, 3.226], [7.126, 4.01, 9.31], [5.293, 6.601, 12.782], [14.161, 7.007, 4.189], [14.13, 7.658, 11.805], [2.914, 10.603, 10.898], [9.722, 11.224, 5.798], [5.59, 4.019, 4.72], [7.429, 12.034, 0.385]]}}, "run_times": ["melt and quench on a learned NEP in LAMMPS, and an anneal on PET-MAD-S 1.6, 6 runs (98 to 102 atoms): 729 to 1,233 s each on 4 vCPUs (AMD EPYC, Intel Xeon).", "r²SCAN+rVV10 relaxation in VASP, 6 runs (98 to 102 atoms): 790 to 4,372 s each on 16 vCPUs (AMD EPYC, Intel Xeon).", "r²SCAN response to a field in VASP, with no result, 2 runs: 109 to 7,021 s each on 16 vCPUs (AMD EPYC).", "r²SCAN+rVV10 elastic constants in VASP, 6 runs (98 to 102 atoms): 872 to 1,574 s each on 16 vCPUs (AMD EPYC).", "HSE06 levels in VASP, 4 runs (98 to 102 atoms): 179 to 279 s each on 16 vCPUs (AMD EPYC, Intel Xeon).", "r²SCAN optical spectrum in VASP, 4 runs (98 to 102 atoms): 522 to 1,935 s each on 16 vCPUs (AMD EPYC, Intel Xeon).", "r²SCAN response to a field in VASP, 2 runs (98 to 102 atoms): 3,325 to 4,413 s each on 16 vCPUs (AMD EPYC).", "r²SCAN+rVV10 force constants in VASP, 2 runs (98 to 102 atoms): 863 to 988 s each on 16 vCPUs (AMD EPYC, Intel Xeon)."]}